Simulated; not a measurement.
{"formula": "Zr5Bi", "space_group": "P-62m", "property": "magnetic ground state among collinear orders", "method": {"name": "r²SCAN", "program": "dft", "known_error": "On metals with no moment on V to Ni or in an f shell in our tests, it told rightly whether a magnet has a net moment or is an antiferromagnet in 4 of 7, gave moments to 7 of 18 that have no magnetic order, and made weak magnets' moments several times too large. Its competing phases and elements may have used any of our builds. Put on one zero, their energies agreed within 0.13 meV per atom in nine of ten, but about one magnetic run in fifty ended in another state."}, "notes": ["The moments are spins alone, and a site's is that within a sphere whose radius is about 0.4 of its atom's shortest bond.", "A label such as Zr1 counts that element's sites, in the structure's order.", "The values leave out spin–orbit coupling."], "caution": "Some of these results are doubtful; see the notes after them.", "values": {"magnetic_order": "ferromagnetic", "kind_of_order_is_decided_in_this_method": false, "net_moment_μB_per_formula_unit": 0.12, "magnetisation_T": 0.01, "site_moments_μB": {"Zr1": 0.07}, "spin_polarisation_at_fermi_level_percent": -1, "list_of_orders": [{"order": "parallel spins", "energy_meV_per_magnetic_atom": 0}, {"order": "no moments", "energy_meV_per_magnetic_atom": 2.9}]}, "structure": {"cell": {"a": 5.578, "c": 5.212}, "sites": [["Zr", "2c", "1/3", "2/3", 0], ["Zr", "3g", 0.3203, 0, 0.5], ["Bi", "1a", 0, 0, 0]], "relaxed_in": "r²SCAN", "starting_structure": "a calculated one from the Open Quantum Materials Database"}, "ground_state": {"method": "r²SCAN", "program": "dft", "energy_above_hull_meV_per_atom": 115}, "notes_on_the_results": {"notes": ["By their coarse meshes of k-points, the list's energies can be several meV off.", "The polarisation is averaged over about 0.1 eV, and is negative since it favours the minority spin.", "Another structure of this formula, one from Alexandria in space group Cmmm, lies 61 meV per atom below the crystal.", "The magnetic order is undecided, since the lowest states are too close to rank with confidence. The values are for one of them. DFT often gives a metal weak moments that the real one lacks, so this one's may not be real.", "This is the lowest state found from seven collinear starts. The list's distances and energies, per magnetic atom, are from rougher runs with fewer k-points, on the structure relaxed from parallel spins. With the full k-points, and relaxed only where that promised a gain, the best other state lies 0.3 meV per magnetic atom higher. The atoms that count as magnetic here are 2/5 of the Zr."]}}